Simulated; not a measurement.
{"formula": "NpTeO6", "space_group": "R-3", "property": "magnetic ground state among collinear orders", "method": {"name": "r²SCAN", "program": "dft", "known_error": "On compounds of Ce, Yb and the actinides in our tests, it told rightly whether a magnet has a net moment or is an antiferromagnet in 29 of 41, and gave moments to 30 of 43 that have no magnetic order."}, "notes": ["The moments are spins alone, and a site's is that within a sphere whose radius is about 0.4 of its atom's shortest bond.", "The values with spin–orbit coupling rest on a further run, with no atom moved and the spins started along c. All the others leave it out. A small change in an actinide's spin doesn't show that the coupling matters little.", "A partly filled 5f shell has several states in r²SCAN, and a calculation can end in one that is up to 0.1 eV per atom above the lowest, with another gap and another ranking of the magnetic orders.", "The moments on neptunium are the spins alone, without the orbital moment, which opposes the spin and is usually as large or larger. The real moments on neptunium, and their order, may be quite different, or they may vanish.", "r²SCAN puts the filled 5f levels of neptunium too high and the empty ones too low, so the real gap may be much wider than r²SCAN's, as it was by 1.5 to 2 eV in our tests of three dioxides.", "With spin–orbit coupling a gap in r²SCAN is usually too narrow, so it needn't be nearer the real one than the gap without."], "caution": "Some of these results are doubtful; see the notes after them.", "values": {"magnetic_order": "antiferromagnetic", "kind_of_order_is_decided_in_this_method": true, "net_moment_μB_per_formula_unit": 0.0, "site_moments_μB": {"Np": [1.01, -1.01], "O": [0.03, -0.03]}, "with_spin_orbit": {"sizes_of_spin_moments_μB": {"Np": 0.94}}, "without_it_on_the_same_k_points": {"sizes_of_spin_moments_μB": {"Np": 1.01}}, "list_of_orders": [{"order": "the ground state's order (spins opposed in none of the Np–Np pairs at 5.31 Å and all at 5.52 Å)", "energy_meV_per_magnetic_atom": -0.8}, {"order": "spins opposed in 2/3 of the Np–Np pairs at 5.31 Å and 2/3 at 5.52 Å", "energy_meV_per_magnetic_atom": -0.3}, {"order": "parallel spins", "energy_meV_per_magnetic_atom": 0}, {"order": "spins opposed in 2/3 of the Np–Np pairs at 5.31 Å and 1/3 at 5.52 Å", "energy_meV_per_magnetic_atom": 0.0}]}, "structure": {"cell": {"a": 5.31, "c": 13.77}, "sites": [["Np", "3a", 0, 0, 0], ["Te", "3b", 0, 0, 0.5], ["O", "18f", 0.0127, 0.4071, 0.247]], "relaxed_in": "r²SCAN", "starting_structure": "a guess, made by putting other elements into another crystal's structure, and relaxing or resizing it with learned potentials"}, "ground_state": {"method": "r²SCAN", "program": "dft", "energy_above_hull_meV_per_atom": 9}, "notes_on_the_results": {"notes": ["By their coarse meshes of k-points, the list's energies can be several meV off.", "The lowest orders that were compared lie within 1 meV per magnetic atom of each other, so in this method the crystal would order only below about 10 K, if at all, unless other pairs of spins couple more strongly.", "Spins are parallel out to 5.31 Å, and opposed in all of the Np–Np pairs at 5.52 Å and in all at 7.66 Å. The spins form alternating (001) layers, 4.6 Å apart.", "This is the lowest state found from five collinear starts. The list's distances and energies, per Np, are from rougher runs with fewer k-points, on the structure relaxed from parallel spins. With the full k-points, and relaxed only where that promised a gain, this state lies 0.8 meV per Np below parallel spins. Relaxing this order promised next to no gain, so its structure is the one to which the parallel start relaxed. The list leaves out the state without moments, which lies at +682."]}}